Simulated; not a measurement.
{"formula": "Zn5Ga12Al2", "space_group": "C2/m", "property": "relaxed structure and formation energy", "method": {"name": "r²SCAN", "program": "dft", "known_error": "On alloys and other crystals with few anions or none in our tests, it missed measured formation enthalpies by 0.05 eV per atom and volumes by 1.5% on average. Its competing phases and elements may have used any of our builds. Put on one zero, their energies agreed within 0.13 meV per atom in nine of ten, but about one magnetic run in fifty ended in another state."}, "notes": ["The hull is built from a list of measured and predicted phases of these elements, in the same method. Most of those were relaxed by a learned potential and then loosely by DFT, which in a few left the potential's cell as it was.", "The states at the Fermi level are averaged over about 0.1 eV.", "A label such as Zn1 counts that element's sites, in the structure's order.", "The formation energy is relative to hcp Zn, α-Ga and fcc Al.", "Our list of phases has no other structure of this formula, so none was compared."], "values": {"formation_energy_eV_per_atom": 0.108, "energy_above_hull_meV_per_atom": 108, "cohesive_energy_eV_per_atom": 2.45, "band_gap_eV": 0.0, "states_at_fermi_level_per_eV_per_atom": 0.3, "unenhanced_sommerfeld_coefficient_mJ_per_K2_per_mol_of_atoms": 0.7, "density_g_per_cm3": 5.8, "volume_Å3_per_atom": 18.33, "magnetic_order": "none", "dimensions_of_bonding": 3, "is_polar": false, "nearest_neighbours_Å": {"Zn–Ga": 2.41, "Ga–Ga": 2.57, "Ga–Al": 2.6}, "neighbours": {"Zn1": "6 Ga (2 at 2.41 and 4 at 2.99 Å, the nearest two 180° apart)", "Zn2": "8 Ga at 2.55 to 2.83 Å", "Zn3": "7 Ga at 2.54 to 2.69 Å and 2 Al at 2.68 Å", "Ga1": "1 Zn at 2.41 Å, 2 Al at 2.60 Å and 2 Ga at 2.61 Å", "Ga2": "3 Zn (1 at 2.54, 1 at 2.55 and 1 at 2.83 Å), 3 Ga (1 at 2.69 and 2 at 2.73 Å) and 2 Al at 3.28 Å", "Ga3": "4 Ga at 2.57 to 2.86 Å and 4 Zn at 2.68 to 2.99 Å", "Ga4": "5 Ga (4 at 2.61 to 2.77 and 1 at 3.31 Å), 3 Zn (1 at 2.61, 1 at 2.63 and 1 at 2.68 Å) and 1 Al at 2.82 Å", "Al": "6 Ga (2 at 2.60, 2 at 2.82 and 2 at 3.28 Å), 2 Zn at 2.68 Å and 2 Al at 2.89 and 3.19 Å"}, "shortest_distances_of_other_pairs_Å": {"Zn–Zn": 3.83}, "lowest_mixture_of_other_formulas": [{"formula": "Ga", "share_of_atoms": 0.632}, {"formula": "Zn", "share_of_atoms": 0.263}, {"formula": "Al", "share_of_atoms": 0.105}], "energy_above_that_mixture_meV_per_atom": 108}, "structure": {"cell": {"a": 15.731, "b": 6.079, "c": 8.456, "beta": 120.52}, "sites": [["Zn", "2a", 0, 0, 0], ["Zn", "4i", 0.3392, 0, 0.946], ["Zn", "4i", 0.3517, 0, 0.4809], ["Ga", "4i", 0.0535, 0, 0.7783], ["Ga", "4i", 0.4762, 0, 0.8233], ["Ga", "8j", 0.1785, 0.2115, 0.3112], ["Ga", "8j", 0.1902, 0.2726, 0.8141], ["Al", "4h", 0, 0.2625, 0.5]], "relaxed_in": "r²SCAN", "before_relaxation": {"source": "a calculated one from the Alexandria database", "space_group": "C2/m", "cell": {"a": 15.865, "b": 6.161, "c": 8.644, "beta": 120.15}, "sites": [["Zn", "2a", 0, 0, 0], ["Zn", "4i", 0.3349, 0, 0.9359], ["Zn", "4i", 0.3507, 0, 0.4795], ["Ga", "4i", 0.0463, 0, 0.769], ["Ga", "4i", 0.4847, 0, 0.8223], ["Ga", "8j", 0.1754, 0.2144, 0.3119], ["Ga", "8j", 0.1875, 0.274, 0.8138], ["Al", "4h", 0, 0.2688, 0.5]]}}, "notes_on_the_results": {"notes": ["DFT reaches this structure both by itself and after a learned potential has taken the relaxation's first steps. No distortion of lower symmetry was looked for, except any that an order of spins or orbitals brings, so the crystal may be unstable against one.", "No moments survive from a start with parallel spins.", "Its electrons could fill whole bands, but these overlap the next by at least 0.91 eV."]}, "run_times": {"relaxation_and_ground_state": ["The learned potential PET-MAD, first guess at the structure, which DFT may not use (19 atoms): 13 s on 4 vCPUs (AMD EPYC).", "r²SCAN single point, 2 runs (19 atoms, 36 k-points, spin-polarised): 29 to 32 s each on 4 vCPUs (Intel Xeon).", "r²SCAN single point, 3 runs (19 atoms): from 13 s (120 k-points, light settings) to 29 s (120 k-points, spin-polarised, light settings) on 16 vCPUs (Intel Xeon), summing to 69 s.", "r²SCAN relaxation, 3 runs (19 atoms): from 15 s (50 k-points, 5 steps) to 52 s (256 k-points, 5 steps) on 16 vCPUs (Intel Xeon), summing to 88 s.", "r²SCAN single point with band energies (19 atoms, 135 k-points, bands at 209 k-points): 42 s on 16 vCPUs (Intel Xeon).", "Together these used 58 vCPU-minutes."]}}